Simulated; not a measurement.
{"material": "amorphous Si oxynitride with 83% N", "nominal_atomic_percent": {"N": 48.61, "O": 9.96, "Si": 41.43}, "how_its_cells_were_made": "The learned potential PET-MAD-S 1.6 cooled 6 melts of about 99 atoms (starting temperature 3600 to 4100 K) at 79 to 91 K/ps, with its pressure corrected to DFT's, to 45% of their starting temperature, and then to 300 K in a few ps. VASP, in r²SCAN+rVV10 without spin, then relaxed each glass's atoms and volume at 0 K. Springs kept the hot anions from pairing. So fast a quench leaves more disorder than a real glass has, and the composition may really crystallise or unmix.", "cell": "Number 2 of 6. One cell's values scatter about the glass's.", "atoms_in_the_cell": {"N": 48, "O": 10, "Si": 41}, "structure": {"method": "A learned potential's quench, last relaxed in r²SCAN+rVV10 by our DFT code.", "cubic_cell_side_angstrom": 10.323, "positions_angstrom": {"N": [[4.66, 7.67, 4.42], [6.18, 2.18, 8.51], [7.81, 5.66, 1.79], [5.43, 5.05, 8.27], [9.77, 6.4, 8.66], [3.39, 8.01, 2.02], [7.14, 3.61, 6.71], [10.12, 2.91, 5.84], [6.57, 1.47, 2.73], [1.96, 9.14, 4.34], [7.39, 6.75, 4.22], [2.07, 3.81, 4.45], [8.73, 3.03, 2.1], [8.43, 1.45, 4.35], [10.29, 10.2, 5.92], [1.83, 4.31, 2.04], [1.79, 7.76, 10.01], [4.76, 9.89, 6.49], [0.91, 9.42, 1.78], [3.31, 6.46, 7.76], [2.55, 6.36, 4.02], [8.39, 1.27, 7.13], [10.08, 4.71, 0.47], [9.28, 7.88, 0.79], [2.72, 0.06, 0.62], [10.08, 7.47, 5.65], [5.77, 1.9, 5.57], [2.34, 3.38, 7.43], [7.38, 4.7, 9.63], [8.26, 1.38, 9.95], [6.33, 7.94, 2.03], [1.78, 1.43, 3.07], [9.32, 3.58, 8.32], [5.3, 0.73, 0.44], [6.92, 4.01, 3.99], [3.36, 1.09, 8.46], [4.19, 8.89, 9.05], [6.71, 9.59, 4.42], [4.89, 5.08, 5.6], [4.58, 6.51, 0.04], [4.11, 2.74, 2.32], [0.54, 1.24, 8.33], [8.85, 5.46, 6.16], [8.61, 0.04, 2.01], [10.0, 5.48, 3.43], [5.08, 5.69, 2.76], [4.27, 0.28, 3.62], [1.11, 5.3, 6.69]], "O": [[0.23, 1.52, 0.88], [7.04, 7.2, 9.87], [1.96, 2.82, 10.09], [5.76, 7.47, 7.27], [10.11, 8.98, 8.57], [6.56, 9.92, 8.58], [2.01, 5.19, 9.51], [2.71, 1.07, 5.69], [9.57, 8.64, 3.61], [2.05, 9.43, 7.3]], "Si": [[9.41, 1.33, 5.7], [1.44, 0.71, 1.56], [3.37, 7.33, 9.28], [5.41, 8.98, 7.84], [5.34, 0.27, 4.98], [10.11, 6.32, 6.93], [3.07, 8.0, 3.73], [4.96, 1.34, 2.18], [9.66, 9.03, 2.01], [6.8, 1.86, 6.95], [4.8, 7.08, 1.65], [9.24, 4.69, 1.98], [1.42, 4.25, 0.4], [6.75, 5.5, 3.13], [8.92, 3.88, 6.65], [6.29, 8.03, 3.84], [8.97, 1.54, 1.18], [6.6, 0.92, 9.62], [0.01, 7.73, 9.63], [2.61, 3.0, 2.94], [4.23, 5.96, 4.24], [6.57, 3.83, 8.4], [2.64, 0.43, 4.16], [2.27, 5.06, 7.91], [2.24, 8.76, 1.0], [7.64, 2.64, 3.34], [2.04, 2.17, 8.6], [5.97, 3.69, 5.38], [6.06, 5.91, 9.62], [0.31, 8.87, 4.88], [9.02, 6.38, 4.7], [9.25, 1.85, 8.56], [3.25, 0.2, 6.99], [0.55, 10.01, 7.57], [9.1, 4.91, 9.39], [7.62, 0.27, 3.39], [3.94, 0.16, 9.82], [7.66, 7.25, 1.06], [1.36, 3.69, 5.99], [1.42, 5.15, 3.51], [4.85, 6.08, 7.08]]}}, "density": {"method": "The volume that VASP's r²SCAN+rVV10 gave after the learned potential's quench.", "known_error": "It was 4% from the measured density (root mean square) in 45 oxide glasses and dense films.", "g_per_cm3": 2.99}, "thermal_conductivity": {"method": "Calculated by the harmonic theory of Allen and Feldman, in r²SCAN+rVV10 without spin, by our plane-wave PAW DFT code. That relaxed the cell's atoms again at its volume, to 0.003 eV/Å, and found its force constants by perturbation theory, at 500 eV and Γ. They were interpolated to 4×4×4 wavevectors, with the long-ranged forces of the Born charges. A mode's diffusivity sums its couplings to the others by the heat flux, and we gave that sum's delta function a Gaussian's standard deviation of 1.9 meV, which is four spacings of the lower half of the modes. The modes have Bose–Einstein statistics, and the structure is frozen at every temperature. Anharmonicity, the long free paths of sound waves, any electrons' heat and a film's interfaces are left out.", "known_error": "It usually reads low, and it failed its check on films. For about 55 bulk oxide glasses at room temperature, it gave a median 0.8 of the measured value, and 0.65 to 1.1 for eight in ten. About a quarter of those were measured as diffusivities, which we multiplied by our own heat capacities. For 19 oxide and nitride films the median was 0.8 too, but that range was 0.5 to 1.6, and it predicted the changes between one laboratory's films no better than assuming none. In–Zn and In–Ga–Zn oxides read 0.45 to 0.75, and no oxide of Hf or Zr could be checked. Other temperatures are nearly unchecked, and the cold values can be much lower still, as Si₃N₄'s was at 100 K.", "cautions": ["Some of these results are doubtful; see the notes after them."], "at_300_k_w_per_m_k": 1.37, "along_x_y_and_z_at_300_k_w_per_m_k": [1.29, 1.37, 1.46], "by_temperature_w_per_m_k": {"100 K": 0.484, "150 K": 0.795, "200 K": 1.04, "250 K": 1.23, "300 K": 1.37, "400 K": 1.57, "500 K": 1.68, "600 K": 1.76}, "notes_on_the_results": {"cautions": ["In this cell, halving or doubling the Gaussian changes the value at 100 K by 20%."]}}, "dielectric_response": {"method": "Perturbation theory in r²SCAN+rVV10 by our DFT code, on a shifted 2×2×2 mesh, with the ions' part from the harmonic modes at Γ. One soft mode can dominate that part in a cell.", "known_error": "These weren't themselves checked against measurements. In 356 oxide cells both constants were a median 2% above those of a method in VASP, whose static constant erred by about 25% against measured oxides. That one was 1.6 to 1.8 times too high for five of nine films with much La or Zr, and only 0.4 to 0.6 of the four highest measured constants, those of Nb₂O₅, SrTa₂O₆, LaLuO₃ and a bismuth borate.", "electronic_dielectric_constant": 3.78, "static_dielectric_constant": 7.4, "mean_born_charges_e": {"N": -2.38, "O": -2.0, "Si": 3.27}}, "run_times": ["r²SCAN+rVV10 relaxation, perturbation theory with a field and Allen–Feldman sums in our DFT code (99 atoms): 339 s on 16 vCPUs (AMD EPYC)."]}